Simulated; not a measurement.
{"formula": "GeS2", "space_group": "Fdd2", "property": "relaxed structure and ground state", "method": {"name": "PBEsol", "program": "VASP 6.6.1", "in_general": "The crystal is relaxed with density functional theory in VASP, a plane-wave PAW code, using PBEsol, a GGA functional, with spin. DFT starts from a learned potential's guess (PET-MAD or PET-OMat) where that lies near the starting structure, and from the starting structure too where the guess goes far. A few collinear magnetic orders are tried wherever a moment survives, and the relaxation keeps the starting symmetry unless such an order lowers it. All this is at 0 K, for perfectly ordered crystals, without zero-point energy, spin–orbit coupling, a Hubbard U or long-range dispersion forces. VASP gives the energies, forces and stresses, and our own optimiser moves the atoms and the cell, with the stress corrected for the finite cutoff."}, "values": {"volume_Å3_per_atom": 26.06, "density_g_per_cm3": 2.91, "formation_energy_eV_per_atom": -0.332, "band_gap_eV": 2.31, "least_direct_gap_eV": 2.4, "magnetic_order": "none"}, "structure": {"cell": {"a": 11.58, "b": 22.511, "c": 7.196}, "sites": [["Ge", "8a", 0, 0, 0], ["Ge", "16b", 0.1226, 0.1121, 0.2569], ["S", "16b", 0.0465, 0.4258, 0.3073], ["S", "16b", 0.0654, 0.3719, 0.7989], ["S", "16b", 0.0885, 0.2709, 0.4067]], "relaxed_in": "PBEsol", "starting_structure": "a calculated one from the Materials Project", "before_relaxation": {"space_group": "Fdd2", "cell": {"a": 11.668, "b": 22.674, "c": 7.262}, "sites": [["Ge", "8a", 0, 0, 0], ["Ge", "16b", 0.1211, 0.1128, 0.2565], ["S", "16b", 0.0483, 0.4265, 0.3112], ["S", "16b", 0.0655, 0.3714, 0.795], ["S", "16b", 0.0912, 0.2724, 0.4061]]}}, "notes_on_the_results": {"notes": ["Relaxed GeS₂: space group Fdd2, 18 atoms in the primitive cell, 26.06 Å³ per atom, 2.91 g/cm³", "Neighbours: Ge1 has 4 S (2 at 2.23 and 2 at 2.24 Å) [GeS₄ tetrahedron, angles 103 to 119°]. Ge2 has 4 S (1 at 2.22 and 3 at 2.23 Å) [GeS₄ tetrahedron, angles 100 to 114°]. S1 has 2 Ge at 2.23 and 2.24 Å (100° apart). S2 has 2 Ge at 2.23 Å (102° apart). S3 has 2 Ge at 2.22 and 2.23 Å (101° apart). The shortest Ge–Ge distance is 3.44 Å.", "Formation energy: −0.332 eV per atom, from Ge (space group Fd-3m) and orthorhombic S₈ (space group Fddd).", "Magnetism: no moments survive from a start with parallel spins.", "Band gap (PBEsol): 2.31 eV, indirect, from a point near k = (1, 1, 0.22) to a point near k = (0, 0.47, 0.15). The least direct gap is 2.40 eV, at a point near k = (0, 0.47, 0.15). Here k is in the reciprocal axes of the conventional cell."]}, "run_times": {"this_calculation": ["The learned potential PET-MAD, first guess at the structure, which DFT may not use (18 atoms): 12 s on 4 vCPUs (AMD EPYC).", "VASP, PBEsol single point, 2 runs (18 atoms): 41 s (15 k-points, spin-polarised, light settings) and 67 s (48 k-points) on 32 vCPUs (AMD EPYC).", "The learned potential PET-OMat, finite-difference Hessian to precondition DFT's relaxation (18 atoms): 8 s on 4 vCPUs (AMD EPYC).", "VASP, PBEsol relaxation (18 atoms, 15 k-points, 5 steps): 2.1 min on 32 vCPUs (AMD EPYC).", "VASP, PBEsol single point with band energies (18 atoms, 20 k-points, bands at 136 k-points): 4.7 min on 32 vCPUs (AMD EPYC).", "Together these used 4.6 vCPU-hours."]}}